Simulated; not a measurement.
{"formula": "ZrAu2Zn2", "space_group": "Cmcm", "property": "Mössbauer parameters", "of": {"nucleus": "197Au"}, "method": {"name": "r²SCAN", "program": "dft", "known_error": "Those of linear gold(I) were 11 to 38% too small, and those of square-planar gold(III) up to 1.9 mm/s off, most of all where the measured one is near zero."}, "notes": ["Spin–orbit coupling is left out, which can move the gradients at and beside Au. In our tests it moved some heavy elements' by next to nothing, and Bi's in Bi₂Se₃ by over half.", "The line was fitted to shifts from −1.47 to +2.45 mm/s, so one outside that range may be further off."], "values": {"sites": {"Au1": {"isomer_shift_mm_per_s": null, "quadrupole_splitting_mm_per_s": -0.62, "Vzz_1e21_V_per_m2": -5.82, "asymmetry": 0.16, "Vzz_axis": "along c"}, "Au2": {"isomer_shift_mm_per_s": null, "quadrupole_splitting_mm_per_s": -1.03, "Vzz_1e21_V_per_m2": -9.56, "asymmetry": 0.34, "Vzz_axis": "along b"}}}, "structure": {"cell": {"a": 4.372, "b": 17.216, "c": 4.552}, "sites": [["Zr", "4c", 0, 0.1465, 0.25], ["Au", "4c", 0, 0.7478, 0.25], ["Au", "4c", 0, 0.9501, 0.25], ["Zn", "4c", 0, 0.3524, 0.25], ["Zn", "4c", 0, 0.5403, 0.25]], "relaxed_in": "r²SCAN", "starting_structure": "a calculated one from the Alexandria database"}, "ground_state": {"method": "r²SCAN", "program": "dft", "energy_above_hull_meV_per_atom": 39, "magnetic_order": "none"}, "notes_on_the_results": {"notes": ["The parameters are for atoms at rest. Velocities are for the γ ray of 77.3 keV. The splitting has the sign of eQVzz, for the ground level's tabulated quadrupole moment Q of +547 mb (Stone, IAEA, INDC(NDS)-0833, 2021). A site's number counts its element's sites in the structure's order.", "At Au1 the isomer shift comes out as +4.69 mm/s.", "At Au2 the isomer shift comes out as +3.51 mm/s.", "By Löwdin's projections in the DFT code, Au1's d orbitals hold 9.62 electrons, and dxy + dx²−y² − (dxz + dyz)/2 − dz² is −0.02, with z along the axis of Vzz; Au2's d orbitals hold 9.65 electrons, and dxy + dx²−y² − (dxz + dyz)/2 − dz² is +0.02, with z along the axis of Vzz. These counts move charge from anions to cations, so they compare only between sites with like neighbours, and to about 0.03 electron. A positive imbalance makes Vzz more positive, but uneven p orbitals, which aren't counted, often outweigh it.", "The isomer shift is against a source in Pt, from the density at the nucleus by a straight line that is fitted to the measured shifts of 12 sites. It misses those by nearly a fifth of their range, so the shift isn't given as a value."]}, "run_times": {"this_property": ["r²SCAN single point with electric field gradients (10 atoms, 2,400 k-points): 1.9 min on 4 vCPUs (Intel Xeon).", "r²SCAN single point with electric field gradients on a coarser k-mesh as a check (10 atoms, 1,050 k-points): 53 s on 4 vCPUs (Intel Xeon).", "r²SCAN single point (10 atoms, 540 k-points): 44 s on 4 vCPUs (AMD EPYC).", "Together these used 14 vCPU-minutes."]}}